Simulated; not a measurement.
{"formula": "Nb12IrAl3", "space_group": "Pmmm", "property": "Bader charges", "method": {"name": "r²SCAN, with Bader's analysis of the density", "program": "our DFT code", "known_error": "In our tests on over 100 crystals, our DFT code's and VASP's mean charges of an element differed by 0.01 e in the median, and by about 0.3 e at most, in perchlorates, where our DFT code's match a calculation with all the electrons."}, "notes": ["Sites are numbered by element in the order of the structure's list, and are given only where an element's atoms differ by 0.05 e or more.", "A Bader charge is not an oxidation state: in a salt it's usually smaller, and in an alloy it also counts how the atoms share the space.", "Our own script averages the atoms' charges, and gives any maximum of the density on a bond between two like atoms of a non-metal or metalloid to those atoms.", "Electrons between the atoms, as in an electride, count as an atom's unless the density has a maximum there.", "The values leave out spin–orbit coupling."], "structure": {"cell": {"a": 5.165, "b": 5.166, "c": 10.373}, "sites": [["Nb", "2m", 0, 0.2537, 0], ["Nb", "2n", 0, 0.2456, 0.5], ["Nb", "2s", 0.5, 0, 0.1192], ["Nb", "2s", 0.5, 0, 0.3707], ["Nb", "4x", 0.2523, 0.5, 0.2471], ["Ir", "1f", 0.5, 0.5, 0], ["Al", "1h", 0.5, 0.5, 0.5], ["Al", "2q", 0, 0, 0.252]], "relaxed_in": "r²SCAN", "starting_structure": "a calculated one from the Alexandria database"}, "values": {"mean_charges_e": {"Nb": 0.24, "Ir": -2.16, "Al": -0.26}, "charges_of_unlike_sites_e": {"Nb1": 0.4, "Nb2": 0.08, "Nb3": 0.39, "Nb4": 0.12, "Nb5": 0.24, "Al1": -0.31, "Al2": -0.23}, "mean_basin_volumes_Å3": {"Nb": 17.2, "Ir": 23.3, "Al": 15.5}}, "ground_state": {"method": "r²SCAN", "program": "our DFT code", "energy_above_hull_meV_per_atom": 10, "magnetic_order": "none"}, "run_times": {"this_property": ["Our DFT code, r²SCAN single point with Bader charges (16 atoms, 320 k-points): 25 s on 16 vCPUs (AMD EPYC)."]}}